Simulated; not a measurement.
{"formula": "Ag2ZnGeS4", "space_group": "I-4", "property": "point defect", "of": {"defect": "Ge on Zn's site"}, "method": {"name": "HSE06 supercell at one k-point, with the atoms held where r²SCAN left them after a search in PBEsol, and corrected for its size", "program": "VASP 6.6.1, with our DFT code for the band gap and the permittivities, and pydefect 0.10.1 for the correction", "known_error": "This sort of defect wasn't checked systematically, but donors' levels deeper than 0.1 eV were 0.3 eV from measured ones on average, and anion vacancies' 0.5 eV."}, "notes": ["Charges from +2 to 0 were calculated, in a supercell of 48 atoms whose images lie 10.5 Å apart. There, at one mean-value k-point, away from Γ, VASP relaxed eleven defect structures with PBEsol, and then, with r²SCAN, the best at each charge that the defect held. A relaxation stops, often at its first step in the second functional, once it is predicted to gain under 4 meV more in the first or 8 meV in the second, and that gain is counted. One that runs out of steps may have up to 50 meV left. The size correction (after Kumagai and Oba) uses a static permittivity of 9.1 to 9.2 by axis.", "Only the nearest neighbours are listed, so longer bonds may be left out.", "The remaining notes are on the crystal's structure and ground state.", "r²SCAN puts Cu's and Ag's filled d levels too high, so such a compound's gap is typically 0.6 to 1.1 eV too narrow, and can close."], "caution": "Some of these results are doubtful; see the notes after them.", "values": {"host_band_gap_eV": 2.16, "stable_charges": [2, 0], "further_charges_may_be_stable": true, "transition_levels": [{"charges": "+2/0", "above_valence_band_eV": 1.12, "below_conduction_band_eV": 1.04}]}, "structure": {"cell": {"a": 5.743, "c": 10.414}, "sites": [["Ag", "2a", 0, 0, 0], ["Ag", "2c", 0, 0.5, 0.25], ["Zn", "2b", 0, 0, 0.5], ["Ge", "2d", 0, 0.5, 0.75], ["S", "8g", 0.2101, 0.2598, 0.6275]], "relaxed_in": "r²SCAN", "starting_structure": "a calculated one from the Materials Project"}, "ground_state": {"method": "r²SCAN", "program": "our DFT code", "energy_above_hull_meV_per_atom": 0, "magnetic_order": "none"}, "notes_on_the_results": {"notes": ["VASP then ran HSE06 on three of the defect's structures and on the perfect cell, with the atoms held. Those are the states that were stable in r²SCAN or might become so, and the hybrid hasn't tested any other charge. The valence-band top is the perfect cell's highest level, moved by r²SCAN's step from its k-point to the true top, and the gap of 2.2 eV is HSE06's by our DFT code.", "As the Fermi level rises through the gap, the defect's charge goes from +2 to 0. (+2/0) lies 1.12 eV above the valence-band top and 1.04 eV below the conduction-band bottom. It takes more than one electron at once, but there the charge +1 lies 0.05 eV higher, so near that a negative U isn't shown. No negative state was found to be stable in the gap.", "Counting from the valence-band top, the study from r²SCAN's energies, in the same gap, has (+2/0) at 1.03 eV.", "At a charge of +2, it has 4 S at 2.26 Å, where Zn had 4 S at 2.33 Å. At a charge of 0, it has 3 S at 2.44 Å and 2 Ag at 2.76 to 2.88 Å, where Zn had 4 S at 2.33 Å (of which 1 S is now 3.63 Å away), and lies 1.6 Å off the site.", "No run was made at a negative charge, since the search stops where PBEsol shows no level of the defect's own for more electrons, so such a state isn't ruled out."]}, "run_times": {"this_property": ["Our DFT code, r²SCAN single point (8 atoms, 4×4×4 k-mesh): 9 s on 4 vCPUs (Intel Xeon Platinum 8375C).", "Our DFT code, HSE06 single point with band energies (8 atoms, 5×5×5 k-mesh, bands at 2 k-points): 73 s on 16 vCPUs (AMD EPYC).", "Our DFT code, r²SCAN single point with band energies (8 atoms, 5×5×5 k-mesh, bands at 4 k-points): 8 s on 4 vCPUs (AMD EPYC).", "Our DFT code, r²SCAN DFPT Γ-point phonons, permittivity and Born charges with their ground state (8 atoms, 128 k-points, further k-points of its own for the field's response): 2.9 min on 4 vCPUs (Intel Xeon Platinum 8375C).", "pydefect, finite-size charge corrections, 11 runs: 2 to 3 s each on 4 vCPUs, summing to 25 s.", "Its runs, timed or not, include those on the perfect crystal, and the semilocal search for the defect's structures."]}}